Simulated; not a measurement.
{"formula": "HfS2", "space_group": "P-3m1", "property": "a dopant's or impurity's charge states, levels and formation energy", "of": {"defect": "interstitial Ta"}, "series": ["Guests between the atoms in HfS2 (P-3m1)", "Ta between the atoms in different crystals"], "results": {"r²SCAN+rVV10": {"method": {"name": "r²SCAN+rVV10 supercell at one k-point, searched from several starting structures in PBEsol, with more supplied afterwards, corrected for its size, and set against HSE06's band edges, with the energies of the states that are stable or nearly so from a larger supercell of 108 atoms at four k-points", "program": "VASP 6.6.1 for the supercells and the alignment of the band edges, and our DFT code for the host's permittivities, gap in HSE06 and competing phases, with our own scripts for the search, the relaxations and the size correction", "known_error": "As it's run here, against 10 measured levels of interstitials (all in Si or Ge), this method was 0.08 eV off on average, or 7% of the gap (18% at worst), where guessing mid-gap is 27% off. Any that it didn't find in the gap (2) count as at its edge. That passed our mark. As it's run here, against 33 measured levels of 4d and 5d metals on a site (21 in Si or Ge), this method was 0.18 eV off on average, or 14% of the gap (35% at worst), and mostly too high, where guessing mid-gap is 26% off. Any that it didn't find in the gap (5) count as at its edge. That passed our mark. The tests of the method as it's run here weren't blind: the calculation, and our rules for which values count, were refined after results on those cases had been seen, though nothing was fitted to them. Formation energies were checked only for 8 interstitial 3d metals in Si, and were 0.43 eV (16%) from measured ones on average, and mostly too low.", "formation_energies": "They are VASP's, all lowered by 0.04 eV, which is our DFT code's difference from it on single points at a charge of +3, each with its own elements. That is because VASP's PAW files here are lighter."}, "values": {"host_band_gap_in_HSE06_eV": 1.85, "stable_charges": [5, 4, 3, 2, 1, 0], "transition_levels": [{"charges": "+5/+4", "above_valence_band_eV": 0.67, "below_conduction_band_eV": 1.18}, {"charges": "+4/+3", "above_valence_band_eV": 0.77, "below_conduction_band_eV": 1.09}, {"charges": "+3/+2", "above_valence_band_eV": 1.31, "below_conduction_band_eV": 0.55}, {"charges": "+2/+1", "above_valence_band_eV": 1.35, "below_conduction_band_eV": 0.5}, {"charges": "+1/0", "above_valence_band_eV": 1.84, "below_conduction_band_eV": 0.02, "kind": "probably a shallow donor"}], "formation_energy_with_fermi_level_at_valence_band_top_eV": {"+5": -5.03, "+4": -4.36, "+3": -3.6, "+2": -2.29, "+1": -0.93, "0": 0.9}, "formation_energy_with_fermi_level_in_mid_gap_eV": -0.82, "growth_for_these_energies": {"chemical_potentials_from_elements_at_0_K_eV": {"Ta": 0.0}}, "unpaired_electrons": {"+5": 0, "+4": 1, "+3": 0, "+2": 1, "+1": 2, "0": 1}, "capture_of_a_carrier": {"check_of_the_relaxation_energy": {"method": "r²SCAN+rVV10 in VASP, on its own structures, corrected for each cell's size", "in_the_first_supercell_at_one_k_point_eV": 0.31, "in_108_atoms_with_four_k_points_eV": 0.28}, "charge_before": 4, "captures": "electron", "zero_phonon_line_eV": 1.09, "relaxation_energy_eV": 0.31, "mean_phonon_energy_meV": 24, "huang_rhys_factor": 13.0, "classical_barrier_to_nonradiative_capture_eV": 0.49, "emission_peak_if_radiative_eV": 0.78, "emission_width_at_300_K_eV": 0.31}}, "bader_charges": {"method": "Bader's partition of r²SCAN+rVV10's density in our DFT code, on VASP's structures and spins, in units of e. They are usually much smaller than formal charges.", "by_the_cell's_charge": {"+5": {"guest": 2.24, "nearest_neighbours": [{"element": "S", "count": 6, "mean_charge": -1.04, "in_the_perfect_crystal": -1.12}]}, "+4": {"guest": 2.09, "nearest_neighbours": [{"element": "S", "count": 6, "mean_charge": -1.08, "in_the_perfect_crystal": -1.12}]}, "+3": {"guest": 1.96, "nearest_neighbours": [{"element": "Hf", "count": 1, "mean_charge": 2.09, "in_the_perfect_crystal": 2.25}, {"element": "S", "count": 6, "mean_charge": -1.1, "in_the_perfect_crystal": -1.12}]}, "+2": {"guest": 1.72, "nearest_neighbours": [{"element": "Hf", "count": 2, "mean_charge": 2.15, "in_the_perfect_crystal": 2.25}, {"element": "S", "count": 6, "mean_charge": -1.17, "in_the_perfect_crystal": -1.12}]}, "+1": {"guest": 1.58, "nearest_neighbours": [{"element": "Hf", "count": 2, "mean_charge": 2.12, "in_the_perfect_crystal": 2.25}, {"element": "S", "count": 6, "mean_charge": -1.2, "in_the_perfect_crystal": -1.12}]}, "0": {"guest": 1.55, "nearest_neighbours": [{"element": "Hf", "count": 2, "mean_charge": 2.09, "in_the_perfect_crystal": 2.25}, {"element": "S", "count": 6, "mean_charge": -1.21, "in_the_perfect_crystal": -1.12}]}}}, "second_code": {"method": "Our DFT code repeated the stable states in r²SCAN+rVV10 as single points on VASP's structures and spins, with its own PAW files and its own energies of the elements. It then searched each for a lower electronic state, with the spin free and the atoms held. The structures, the band edges, any change in a larger supercell and any hydrogen-like estimate are taken from the first calculation, so those aren't checked.", "levels_above_valence_band": {"(+5/+4)": {"VASP_eV": 0.67, "dft_eV": 0.67, "difference_as_percent_of_the_gap": -0.1}, "(+4/+3)": {"VASP_eV": 0.77, "dft_eV": 0.75, "difference_as_percent_of_the_gap": -0.8}, "(+3/+2)": {"VASP_eV": 1.31, "dft_eV": 1.28, "difference_as_percent_of_the_gap": -1.3}, "(+2/+1)": {"VASP_eV": 1.35, "dft_eV": 1.34, "difference_as_percent_of_the_gap": -0.6}, "(+1/0)": {"VASP_eV": 1.84, "dft_eV": 1.84, "difference_as_percent_of_the_gap": 0.0}}, "formation_energy_from_the_elements_in_mid_gap": {"VASP_eV": -0.78, "dft_eV": -0.81, "difference_as_percent": -4.8}, "search_by_charge": {"+5": "It found no state more than 0.05 eV lower.", "+4": "It found no state more than 0.05 eV lower.", "+3": "It found no state more than 0.05 eV lower.", "+2": "It found no state more than 0.05 eV lower.", "+1": "It found no state more than 0.05 eV lower.", "0": "It found no state more than 0.05 eV lower."}}, "g0w0": {"method": "Our DFT code ran G₀W₀ from r²SCAN, without spin–orbit coupling, on the host's own cell, with a k-mesh of 5×5×3, and on the defect's closed shells, with the supercell's 54 sites and one k-point. A closed shell's quasiparticle gives the level with the atoms held, and our own code corrects that for the cell's size, taking its charge as a point. VASP's energy of the relaxation that follows is added where an electron leaves, and subtracted where one arrives. A level that takes several electrons at once is the mean of its steps. These levels weren't converged in the cell's size or checked against measurements, and a d or f level can depend strongly on the functional from which G₀W₀ starts.", "host's_gap_eV": 2.16, "levels": {"(+5/+4)": {"r²SCAN+rVV10's_level_as_percent_of_HSE06's_gap": 36, "G₀W₀'s_level_above_its_valence_band_eV": 0.84, "as_percent_of_its_gap": 39, "steps": [{"from_charge": 5, "to_charge": 4, "G₀W₀'s_level_with_the_atoms_held_eV": 1.67, "r²SCAN+rVV10's_relaxation_energy_eV": 0.35, "change_in_a_larger_supercell_eV": -0.48}]}, "(+4/+3)": {"r²SCAN+rVV10's_level_as_percent_of_HSE06's_gap": 41, "G₀W₀'s_level_above_its_valence_band_eV": 0.96, "as_percent_of_its_gap": 44, "steps": [{"from_charge": 3, "to_charge": 4, "G₀W₀'s_level_with_the_atoms_held_eV": 1.08, "r²SCAN+rVV10's_relaxation_energy_eV": 0.37, "change_in_a_larger_supercell_eV": -0.49}]}, "(+3/+2)": {"r²SCAN+rVV10's_level_as_percent_of_HSE06's_gap": 71, "G₀W₀'s_level_above_its_valence_band_eV": 1.45, "as_percent_of_its_gap": 67, "steps": [{"from_charge": 3, "to_charge": 2, "G₀W₀'s_level_with_the_atoms_held_eV": 1.98, "r²SCAN+rVV10's_relaxation_energy_eV": 0.0, "change_in_a_larger_supercell_eV": -0.54, "doubt": "The guest has a host atom's site at a charge of +3 but not at +2, so this relaxation energy includes that rearrangement."}]}}}}, "HSE06": {"method": {"name": "HSE06 supercell at one k-point, with the atoms relaxed from where r²SCAN+rVV10 left them after a search in PBEsol, and from the structures that were supplied afterwards, and corrected for its size, with r²SCAN+rVV10's changes of energy in a larger supercell of 108 atoms at four k-points", "program": "Our DFT code, after the semilocal runs in VASP 6.6.1, with our own scripts for the search, the relaxations and the size correction", "known_error": "As it's run here, against 9 measured levels of interstitials (all in Si or Ge), this method was 0.13 eV off on average, or 12% of the gap (28% at worst), where guessing mid-gap is 26% off. Any that it didn't find in the gap (2) count as at its edge. That missed our pass mark, since it lacked over a fifth of the levels. It gave no value for 1 more. As it's run here, against 33 measured levels of 4d and 5d metals on a site (21 in Si or Ge), this method was 0.12 eV off on average, or 10% of the gap (32% at worst), and mostly too high, where guessing mid-gap is 26% off. Any that it didn't find in the gap (6) count as at its edge. That passed our mark. The tests of the method as it's run here weren't blind: the calculation, and our rules for which values count, were refined after results on those cases had been seen, though nothing was fitted to them."}, "values": {"host_band_gap_eV": 1.86, "stable_charges": [5, 4, 3, 2, 1, 0], "transition_levels": [{"charges": "+5/+4", "above_valence_band_eV": 0.66, "below_conduction_band_eV": 1.2}, {"charges": "+4/+3", "above_valence_band_eV": 0.75, "below_conduction_band_eV": 1.11}, {"charges": "+3/+2", "above_valence_band_eV": 1.36, "below_conduction_band_eV": 0.5}, {"charges": "+2/+1", "above_valence_band_eV": 1.44, "below_conduction_band_eV": 0.42}, {"charges": "+1/0", "above_valence_band_eV": 1.78, "below_conduction_band_eV": 0.09, "doubt": "One of its states may have a widely spread carrier, so it is less sure"}], "capture_of_a_carrier": {"check_of_the_relaxation_energy": {"method": "r²SCAN+rVV10 in VASP, on its own structures, corrected for each cell's size", "in_the_first_supercell_at_one_k_point_eV": 0.31, "in_108_atoms_with_four_k_points_eV": 0.28}, "charge_before": 4, "captures": "electron", "zero_phonon_line_eV": 1.11, "relaxation_energy_eV": 0.38, "mean_phonon_energy_meV": 25, "huang_rhys_factor": 15.3, "classical_barrier_to_nonradiative_capture_eV": 0.35, "emission_peak_if_radiative_eV": 0.73, "emission_width_at_300_K_eV": 0.34}}}, "DD-RSH-CAM": {"method": {"name": "DD-RSH-CAM supercell at one k-point, with the atoms relaxed from where r²SCAN+rVV10 left them after a search in PBEsol, and from the structures that were supplied afterwards, and corrected for its size, with r²SCAN+rVV10's changes of energy in a larger supercell of 108 atoms at four k-points", "program": "Our DFT code, after the semilocal runs in VASP 6.6.1, with our own scripts for the search, the relaxations and the size correction", "known_error": "As it's run here, against 9 measured levels of interstitials (all in Si or Ge), this method was 0.23 eV off on average, or 20% of the gap (54% at worst), and mostly too high, where guessing mid-gap is 26% off. Any that it didn't find in the gap (2) count as at its edge. That missed our pass mark, since it lacked over a fifth of the levels. It gave no value for 1 more. As it's run here, against 31 measured levels of 4d and 5d metals on a site (21 in Si or Ge), this method was 0.17 eV off on average, or 13% of the gap (32% at worst), and mostly too high, where guessing mid-gap is 25% off. Any that it didn't find in the gap (6) count as at its edge. That passed our mark. It gave no value for 2 more. The tests of the method as it's run here weren't blind: the calculation, and our rules for which values count, were refined after results on those cases had been seen, though nothing was fitted to them."}, "values": {"stable_charges": null, "transition_levels": null}}}, "agreement": "The functionals r²SCAN+rVV10 and HSE06 agree that this defect can turn positive (a donor level), and that it is stable at a charge of +5, +4, +3, +2, +1 and 0. A level counts here however deep it is, and needn't dope the crystal. The defect has no settled list of charges in DD-RSH-CAM. Of the levels that can be compared, (+2/+1) differs most: r²SCAN+rVV10 and HSE06 put it 73% and 77% of the way up their gaps, and differ by 4% of the gap. Levels that aren't settled in DD-RSH-CAM are left out of this comparison, and may differ more. These results aren't independent: they share the structures that were supplied, the hybrids otherwise start from r²SCAN+rVV10's structures and spins, or from each other's, and try no other charge, and r²SCAN+rVV10 takes HSE06's band edges.", "formation_energy_from_the_elements_in_mid_gap": {"about": "The guest comes from its element at 0 K, and any atom that it replaces returns to its own, so no compound limits their chemical potentials. The Fermi level is in the middle of HSE06's gap, and each method has its own lowest charge there. The elements have r²SCAN's structures and magnetic orders in each method, but for weak moments and moves worth under 0.05 eV, and any change that r²SCAN found in a larger supercell is added in each. Unless it's noted otherwise, the r²SCAN and rev-vdW-DF2 values are VASP's, shifted by our DFT code's difference from it on single points in r²SCAN. The HSE06 value comes from the same code and supercells as its levels, with no dispersion forces. The rev-vdW-DF2 value comes from single points in VASP on r²SCAN's structures and spins, at each charge within 0.5 eV of the lowest in r²SCAN. HSE06's and rev-vdW-DF2's formation energies haven't been checked against measurements. HSE06's value rests on elemental Ta, and a hybrid is poorly suited to a metal with partly filled d bands.", "r²SCAN+rVV10": {"program": "VASP, shifted towards our DFT code", "charge": 3, "energy_eV": -0.81}, "HSE06": {"program": "our DFT code", "charge": 3, "energy_eV": -0.84, "by_charge_with_fermi_level_at_valence_band_top_eV": {"+5": -5.05, "+4": -4.39, "+3": -3.64, "+2": -2.27, "+1": -0.83, "0": 0.95}}, "rev-vdW-DF2": {"program": "VASP, shifted towards our DFT code", "charge": 3, "energy_eV": -0.74}, "agreement": {"on_the_sign": "they agree", "spread_eV": 0.1, "spread_as_percent_of_the_mean_size": 13}}, "explaining_quantities": {"about": "These are for the first supercell, and the charges that came out stable, except those whose energy is only an estimate. Each functional relaxes from the last one's structure, and stops once it's predicted to gain under 8 meV more (16 in r²SCAN, after its first step), so distances may be a few hundredths of an Å off its own minimum, or still the last one's. One k-point can split bonds that should be equal, by as much as 6% for a soft centre in a narrow gap, and so a splitting of that size doesn't show a real distortion. A guest's move off its site may be false too. Orbitals are Kohn–Sham ones at the supercell's one k-point, which misses the band edges, and count from that functional's own valence-band top with no correction for the cell's charge, so they aren't transition levels. The nearest atoms needn't all be bonded.", "host_band_edges_on_r²SCAN+rVV10's_structure_with_the_mean_potentials_aligned": {"r²SCAN+rVV10": {"valence_band_top_eV": 0.0, "conduction_band_bottom_eV": 1.35}, "HSE06": {"valence_band_top_eV": -0.3, "conduction_band_bottom_eV": 1.55}}, "host_static_permittivity_in_r²SCAN_principal_values": [5.4, 35.5, 35.5], "r²SCAN+rVV10": {"moments_and_shares": "within VASP's atomic spheres", "by_charge": {"+5": {"nearest_atoms_Å": {"S": [2.34, 2.34, 2.35, 2.63, 2.64, 2.65]}, "largest_move_of_a_host_atom_Å": 2.99, "the_cell's_moment_μB": 0, "highest_filled_orbital": {"eV": -0.42, "percent_on_the_guest": 1}, "lowest_empty_orbital": {"eV": 0.99, "percent_on_the_guest": 31}}, "+4": {"nearest_atoms_Å": {"S": [2.4, 2.4, 2.41, 2.6, 2.61, 2.62]}, "largest_move_of_a_host_atom_Å": 2.92, "the_cell's_moment_μB": 1, "moment_on_the_guest_μB": 0.32, "highest_filled_orbital": {"eV": 0.6, "percent_on_the_guest": 35}, "lowest_empty_orbital": {"eV": 1.09, "percent_on_the_guest": 24}}, "+3": {"nearest_atoms_Å": {"S": [2.44, 2.45, 2.47, 2.56, 2.57, 2.58], "Hf": [2.94]}, "largest_move_of_a_host_atom_Å": 2.88, "the_cell's_moment_μB": 0, "highest_filled_orbital": {"eV": 0.75, "percent_on_the_guest": 32}, "lowest_empty_orbital": {"eV": 1.34, "percent_on_the_guest": 32}}, "+2": {"nearest_atoms_Å": {"S": [2.51, 2.51, 2.52, 2.52, 2.53, 2.53], "Hf": [3.01, 3.01]}, "largest_move_of_a_host_atom_Å": 0.14, "the_cell's_moment_μB": 1, "moment_on_the_guest_μB": 0.48, "highest_filled_orbital": {"eV": 0.96, "percent_on_the_guest": 55}, "lowest_empty_orbital": {"eV": 1.4, "percent_on_the_guest": 44}}, "+1": {"nearest_atoms_Å": {"S": [2.52, 2.52, 2.53, 2.53, 2.53, 2.53], "Hf": [2.98, 2.98]}, "largest_move_of_a_host_atom_Å": 0.13, "the_cell's_moment_μB": 2, "moment_on_the_guest_μB": 0.81, "highest_filled_orbital": {"eV": 1.23, "percent_on_the_guest": 54}, "lowest_empty_orbital": {"eV": 1.47, "percent_on_the_guest": 8}}, "0": {"nearest_atoms_Å": {"S": [2.52, 2.52, 2.53, 2.53, 2.53, 2.53], "Hf": [2.95, 2.95]}, "largest_move_of_a_host_atom_Å": 0.13, "the_cell's_moment_μB": 1, "moment_on_the_guest_μB": 0.62, "highest_filled_orbital": {"eV": 1.37, "percent_on_the_guest": 12}, "lowest_empty_orbital": {"eV": 1.52, "percent_on_the_guest": 3}}}}, "HSE06": {"moments_and_shares": "Hirshfeld's and Voronoi's, in our DFT code", "by_charge": {"+5": {"nearest_atoms_Å": {"S": [2.33, 2.34, 2.34, 2.62, 2.63, 2.63]}, "largest_move_of_a_host_atom_Å": 3.0, "the_cell's_moment_μB": 0, "highest_filled_orbital": {"eV": -0.43, "percent_on_the_guest": 1}, "lowest_empty_orbital": {"eV": 1.51, "percent_on_the_guest": 20}}, "+4": {"nearest_atoms_Å": {"S": [2.39, 2.4, 2.41, 2.59, 2.59, 2.6]}, "largest_move_of_a_host_atom_Å": 2.92, "the_cell's_moment_μB": 1, "moment_on_the_guest_μB": 0.38, "highest_filled_orbital": {"eV": 0.68, "percent_on_the_guest": 29}, "lowest_empty_orbital": {"eV": 1.59, "percent_on_the_guest": 17}}, "+3": {"nearest_atoms_Å": {"S": [2.45, 2.46, 2.47, 2.55, 2.55, 2.56], "Hf": [2.92]}, "largest_move_of_a_host_atom_Å": 2.87, "the_cell's_moment_μB": 0, "highest_filled_orbital": {"eV": 0.85, "percent_on_the_guest": 27}, "lowest_empty_orbital": {"eV": 1.91, "percent_on_the_guest": 19}}, "+2": {"nearest_atoms_Å": {"S": [2.52, 2.52, 2.52, 2.52, 2.52, 2.52], "Hf": [3.02, 3.02]}, "largest_move_of_a_host_atom_Å": 0.13, "the_cell's_moment_μB": 1, "moment_on_the_guest_μB": 0.63, "highest_filled_orbital": {"eV": 1.01, "percent_on_the_guest": 48}, "lowest_empty_orbital": {"eV": 1.97, "percent_on_the_guest": 5}}, "+1": {"nearest_atoms_Å": {"S": [2.52, 2.52, 2.53, 2.53, 2.53, 2.53], "Hf": [2.98, 2.98]}, "largest_move_of_a_host_atom_Å": 0.12, "the_cell's_moment_μB": 2, "moment_on_the_guest_μB": 1.05, "highest_filled_orbital": {"eV": 1.36, "percent_on_the_guest": 37}, "lowest_empty_orbital": {"eV": 2.02, "percent_on_the_guest": 3}}, "0": {"nearest_atoms_Å": {"S": [2.52, 2.52, 2.53, 2.53, 2.53, 2.53], "Hf": [2.93, 2.99]}, "largest_move_of_a_host_atom_Å": 0.11, "the_cell's_moment_μB": 1, "moment_on_the_guest_μB": 0.94, "highest_filled_orbital": {"eV": 1.72, "percent_on_the_guest": 4}, "lowest_empty_orbital": {"eV": 2.01, "percent_on_the_guest": 2}}}}, "DD-RSH-CAM": {"moments_and_shares": "Hirshfeld's and Voronoi's, in our DFT code", "by_charge": {"+5": {"is_settled": false, "nearest_atoms_Å": {"S": [2.33, 2.34, 2.34, 2.62, 2.63, 2.63]}, "largest_move_of_a_host_atom_Å": 3.0, "the_cell's_moment_μB": 0, "highest_filled_orbital": {"eV": -0.44, "percent_on_the_guest": 1}, "lowest_empty_orbital": {"eV": 1.73, "percent_on_the_guest": 19}}, "+4": {"is_settled": false, "nearest_atoms_Å": {"S": [2.39, 2.4, 2.4, 2.59, 2.59, 2.6]}, "largest_move_of_a_host_atom_Å": 2.93, "the_cell's_moment_μB": 1, "moment_on_the_guest_μB": 0.39, "highest_filled_orbital": {"eV": 0.67, "percent_on_the_guest": 28}, "lowest_empty_orbital": {"eV": 1.81, "percent_on_the_guest": 16}}, "+3": {"is_settled": false, "nearest_atoms_Å": {"S": [2.44, 2.45, 2.46, 2.55, 2.55, 2.56], "Hf": [2.92]}, "largest_move_of_a_host_atom_Å": 2.87, "the_cell's_moment_μB": 0, "highest_filled_orbital": {"eV": 0.85, "percent_on_the_guest": 26}, "lowest_empty_orbital": {"eV": 2.12, "percent_on_the_guest": 18}}, "+2": {"is_settled": false, "nearest_atoms_Å": {"S": [2.52, 2.52, 2.52, 2.52, 2.52, 2.52], "Hf": [3.02, 3.02]}, "largest_move_of_a_host_atom_Å": 0.13, "the_cell's_moment_μB": 1, "moment_on_the_guest_μB": 0.65, "highest_filled_orbital": {"eV": 0.95, "percent_on_the_guest": 49}, "lowest_empty_orbital": {"eV": 2.2, "percent_on_the_guest": 5}}, "+1": {"is_settled": false, "nearest_atoms_Å": {"S": [2.52, 2.52, 2.53, 2.53, 2.53, 2.53], "Hf": [3.0, 3.0]}, "largest_move_of_a_host_atom_Å": 0.12, "the_cell's_moment_μB": 2, "moment_on_the_guest_μB": 1.09, "highest_filled_orbital": {"eV": 1.32, "percent_on_the_guest": 38}, "lowest_empty_orbital": {"eV": 2.23, "percent_on_the_guest": 3}}, "0": {"is_settled": false, "nearest_atoms_Å": {"S": [2.52, 2.52, 2.52, 2.52, 2.53, 2.53], "Hf": [2.98, 2.98]}, "largest_move_of_a_host_atom_Å": 0.11, "the_cell's_moment_μB": 1, "moment_on_the_guest_μB": 1.01, "highest_filled_orbital": {"eV": 1.71, "percent_on_the_guest": 4}, "lowest_empty_orbital": {"eV": 2.21, "percent_on_the_guest": 2}}}}}, "structure": {"host": {"relaxed_in": "r²SCAN+rVV10", "relaxed_by": "our DFT code", "cell": {"a": 3.63, "c": 5.88}, "sites": [["Hf", "1a", 0, 0, 0], ["S", "2d", "1/3", "2/3", 0.2446]], "starting_structure": "a calculated one from the Materials Project"}, "defect_in_r²SCAN+rVV10": {"supercell_vectors_Å": [[10.891, 0.0, 0.0], [5.446, 9.432, 0.0], [0.0, 0.0, 11.76]], "the_16_nearest_atoms_from_the_guest_by_charge_Å": {"+5": [["S", 1.78, 1.04, -1.11], ["S", -0.01, -2.06, -1.11], ["S", -1.79, 1.03, -1.11], ["S", 1.7, -0.99, 1.75], ["S", -0.01, 1.97, 1.76], ["S", -1.72, -0.99, 1.76], ["Hf", -0.01, 0.0, 3.38], ["Hf", 1.83, -3.21, 0.38], ["Hf", 3.7, 0.01, 0.37], ["Hf", -1.87, 3.19, 0.38], ["Hf", 1.86, 3.2, 0.37], ["Hf", -1.85, -3.21, 0.37], ["Hf", -3.71, 0.01, 0.36], ["S", 3.59, -2.08, -1.03], ["S", -0.01, 4.15, -1.03], ["S", -3.61, -2.09, -1.04]], "+4": [["S", 0.0, -2.04, -1.25], ["S", -1.77, 1.03, -1.26], ["S", 1.76, 1.03, -1.28], ["S", 1.77, -1.01, 1.63], ["S", 0.0, 2.04, 1.63], ["S", -1.79, -1.02, 1.63], ["Hf", -0.02, -0.01, 3.13], ["Hf", 1.86, 3.17, 0.16], ["Hf", 3.68, 0.03, 0.16], ["Hf", 1.82, -3.2, 0.18], ["Hf", -1.87, 3.17, 0.17], ["Hf", -3.69, 0.01, 0.16], ["Hf", -1.84, -3.2, 0.18], ["S", 3.6, -2.07, -1.22], ["S", 0.0, 4.16, -1.21], ["S", -3.61, -2.09, -1.23]], "+3": [["S", 0.0, -2.03, -1.37], ["S", -1.76, 1.02, -1.38], ["S", 1.76, 1.02, -1.4], ["S", 1.81, -1.02, 1.51], ["S", 0.01, 2.08, 1.51], ["S", -1.81, -1.03, 1.52], ["Hf", -0.02, -0.01, 2.94], ["Hf", 1.81, -3.18, 0.02], ["Hf", -1.82, -3.18, 0.03], ["Hf", 3.67, 0.04, 0.01], ["Hf", -1.86, 3.16, 0.01], ["Hf", -3.67, 0.02, 0.02], ["Hf", 1.86, 3.16, 0.0], ["S", 3.61, -2.08, -1.36], ["S", 0.0, 4.17, -1.36], ["S", -3.61, -2.09, -1.36]], "+2": [["S", 0.03, 2.08, -1.41], ["S", -0.03, -2.08, 1.41], ["S", 1.82, -1.02, -1.41], ["S", -1.82, 1.02, 1.41], ["S", -1.81, -1.04, -1.42], ["S", 1.81, 1.04, 1.42], ["Hf", 0.01, 0.0, -3.01], ["Hf", -0.01, 0.0, 3.01], ["S", -3.59, 2.08, -1.44], ["S", 3.59, -2.08, 1.44], ["S", 0.01, -4.16, -1.43], ["S", -0.01, 4.16, 1.43], ["S", 3.61, 2.08, -1.44], ["S", -3.61, -2.08, 1.44], ["Hf", 1.81, 3.17, 2.91], ["Hf", -1.81, -3.18, -2.91]], "+1": [["S", -1.81, -1.05, -1.41], ["S", 1.81, 1.05, 1.41], ["S", 1.83, -1.04, -1.41], ["S", -1.83, 1.04, 1.41], ["S", 0.01, 2.1, -1.41], ["S", -0.01, -2.1, 1.41], ["Hf", 0.02, 0.01, -2.98], ["Hf", -0.02, -0.01, 2.98], ["S", -3.6, 2.08, -1.43], ["S", 3.6, -2.08, 1.43], ["S", 0.01, -4.16, -1.43], ["S", -0.01, 4.16, 1.43], ["S", 3.62, 2.08, -1.43], ["S", -3.62, -2.08, 1.43], ["Hf", 1.8, 3.17, 2.91], ["Hf", -1.8, -3.17, -2.91]], "0": [["S", 0.03, 2.11, -1.39], ["S", -0.03, -2.11, 1.39], ["S", -1.82, -1.06, -1.4], ["S", 1.82, 1.06, 1.4], ["S", 1.84, -1.04, -1.39], ["S", -1.84, 1.04, 1.39], ["Hf", 0.02, 0.01, -2.95], ["Hf", -0.02, -0.01, 2.95], ["S", -3.6, 2.08, -1.42], ["S", 3.6, -2.08, 1.43], ["S", 0.01, -4.17, -1.42], ["S", -0.01, 4.17, 1.42], ["S", -3.62, -2.08, 1.43], ["S", 3.62, 2.08, -1.43], ["Hf", 1.8, 3.17, 2.9], ["Hf", -1.8, -3.17, -2.9]]}}}, "notes": {"on all the methods": ["Charges from +5 to −1 were calculated, in a supercell of 54 atoms whose images lie 10.9 Å apart. There, at one mean-value k-point, away from Γ, VASP relaxed 102 defect structures with PBEsol, and then, with r²SCAN+rVV10, the best at each charge that the defect held. A relaxation stops, often at its first step in the second functional, once it is predicted to gain under 4 meV more in the first or 8 meV in the second (16 after its first step), and that gain is counted. One that runs out of steps may have up to 50 meV left. The size correction (after Kumagai and Oba) uses a static permittivity of 5 to 36 by axis. Of the structures in PBEsol, 72 began from random places, at charges of +5, +4, +3, +2, +1 and 0, and three of these came to no usable end. Where PBEsol left other forms near the best there, the lowest few were relaxed in r²SCAN+rVV10 too. Last, three in PBEsol began from the best structure of a nearby charge, which led to a lower state at a charge of −1. That stage, with its finds carried to nearby charges, lowered the first supercell's own state by 0.23 eV at −1. After all that, three more structures were supplied, since other runs of ours suggested a lower state or a further stable charge. At +5, +4 and +3 there were three that we had reached by relaxations, at this charge or others, from a structure that our searches by DFT had found for another guest in this crystal. Each was relaxed in r²SCAN+rVV10 in the first supercell and, if it was sound there, in the larger one, which decides. That lowered r²SCAN+rVV10's own state by 0.66 eV at +5, 0.39 eV at +4 and 0.22 eV at +3. Each form that we had reached so was also tried in PBEsol at any nearby charge where it seemed promising, and only the best were supplied.", "But for what was supplied, only its likeliest places and some random ones were calculated, so a lower one may have been missed.", "A guest that takes a host atom's site, and leaves that atom between the others, can count as this defect too, but the search often misses such forms. The values aren't compared with those of the two as separate defects, which may cost less.", "At a charge of +5, +4 and +3 it has in effect taken one Hf's site in the first supercell, so the atom without a site is the host's.", "Every value leaves out spin–orbit coupling, which in r²SCAN+rVV10 hardly changes the host's gap. It is strong in the 5d shell of Ta, so any level or spin that involves that shell is less sure.", "The host was relaxed with its symmetry kept. On a coarser k-mesh that both codes took, VASP's gap with the supercell's PAW files differs from our DFT code's in HSE06 by −0.019 eV (−1.0%), and in DD-RSH-CAM by −0.070 eV (−3.4%). The conduction-band bottom is set by our DFT code's gap, so depths below it from VASP's cells would change by as much against VASP's own.", "DD-RSH-CAM's share of exact exchange comes from the electronic permittivity in r²SCAN, and wasn't made self-consistent. Fitted to the screening in the random-phase approximation on r²SCAN's bands, its inverse range is 1.31 Å⁻¹.", "The search can still miss a lower structure. In 91 settled defects of a random sample, twelve further random starting structures at each charge that they held lowered the least energy at some Fermi level by over 0.1 eV in 11, in r²SCAN's first supercell. The median of those falls was 0.4 eV (17% of the gap), and the largest 1.9 eV. Counting unstable charges too, 27 of 424 states fell by over 0.1 eV. This record's values include no such further random structures.", "At a charge of −1, the search's last stage replaced its earlier state, for a gain of under 0.5 eV. That earlier state could still be the lower in a larger supercell or a hybrid.", "To scale any error here, 0.1 eV is 5.4% of this crystal's gap in HSE06. The tests and other runs of ours that the methods' notes cite mostly used earlier builds of the programs."], "on r²SCAN+rVV10": ["Aligned by the mean electrostatic potential, HSE06's valence-band top lies 0.30 eV below r²SCAN+rVV10's, and its conduction-band bottom 0.20 eV above r²SCAN+rVV10's, whose gap is 1.35 eV with the supercell's settings. Unless it is said below, a deep level stays put while those edges move, so its depth changes by that edge's shift.", "With r²SCAN+rVV10, VASP also relaxed the states that are stable or nearly so in a larger supercell, of 108 atoms whose images lie 13.9 Å apart, and corrected them likewise. That changed their energies by +1.93 eV at +5, +1.45 eV at +4, +0.96 eV at +3, +0.42 eV at +2, +0.13 eV at +1 and +0.02 eV at 0. In that cell they and the perfect crystal were last relaxed with four k-points in place of one, which by itself changed their energies by up to 0.03 eV, except that a state with a trapped or a widely spread carrier kept one, and takes that change from a state without it. The results include those changes, while the structures and the relaxation that follows a capture are the first cell's. Any other charge takes the change of the nearest one that was repeated. Counting from the valence-band top, the first cell alone gave (+5/+4) at 1.15 eV; (+4/+3) at 1.25 eV; (+3/+1) at 1.74 eV; (+1/0) not settled. A still larger cell might move (+5/+4), (+4/+3), (+3/+2), (+2/+1) and the formation energy by up to as much again, either way.", "At a charge of 0 the electron has a wide orbital made of the band's own states, so that electron's energy is counted from the conduction-band bottom, and moves with it from r²SCAN to HSE06.", "At a charge of +3, it has 6 S at 2.44 to 2.58 Å and 1 Hf at 2.94 Å, and one Hf atom has moved 2.9 Å away from it. At a charge of +2, with one unpaired electron and 67% of the atoms' spin on one Ta, it has 6 S at 2.52 Å and 2 Hf at 3.01 Å. At a charge of +4, with one unpaired electron and 47% of the atoms' spin on one Ta, it has 6 S at 2.40 to 2.62 Å, and one Hf atom has moved 2.9 Å away from it. At a charge of +1, with two unpaired electrons and 58% of the atoms' spin on one Ta, it has 6 S at 2.53 Å and 2 Hf at 2.98 Å. At a charge of +5, it has 6 S at 2.34 to 2.65 Å, and one Hf atom has moved 3.0 Å away from it.", "At a charge of +4 the defect can capture an electron from the conduction-band bottom, which frees 1.09 eV. The atoms then move, by 2.5 amu^½ Å in mass-weighted distance, and give 0.31 eV to phonons, so the emission peaks at 0.78 eV. Of that relaxation, 0.15 eV is the correction for the cell's size, mostly for the ions' polarisation beyond it. The motion and its forces are only those within the cell. By the forces that set off that motion, the phonons' mean energy is 24 meV, and so the Huang–Rhys factor is 13. That makes the band 0.20 eV wide at half its height in the cold, and 0.31 eV at 300 K. The two states' parabolas cross 0.49 eV up, which is the classical barrier to capture without light. Any error in HSE06's gap passes into these energies. Stiff modes rule the phonons' mean energy, so the Huang–Rhys factor is a lower bound. This isn't the light of a transition within Ta's own d or f shells, which wasn't calculated. In our tests of an earlier version of this method in GaN, emission peaks were 0.15 to 0.9 eV too low, or 4 to 26% of its gap.", "Where Ta has a partly filled d or f shell, its levels are less sure, since r²SCAN misplaces such a shell. At a charge of +5 the correction for the cell's size is 0.7 eV. It takes the charge as a point, and hasn't been tested here at so high a charge, so what rests on that state is less sure than usual.", "These numbers aren't settled, and are only for information. With the Fermi level at the valence-band top, the formation energy came out at 3.37 eV at a charge of −1.", "The level (+1/0) is probably shallow, since nearly all of its depth is the correction for the cell's size. The charges +4 and +2 are stable by 0.05 eV at most, which is within this method's error, so they may not all be stable. Its structure at a charge of 0 isn't described here, and may differ by bonds that are broken or made.", "The formation energies count from the elements at 0 K, and not from a real growth, since a compound that limits that is held out so that predictions can be checked on it. So they don't tell how readily the defect forms, and may be below zero.", "At a charge of +5, +4 and +3 the larger supercell changed the energy by far more than is usual, so the two cells may have relaxed to different structures, and the energies and levels there are less sure. The capture's numbers may then be far off, since its energy includes that change, and its relaxation is the first cell's.", "Only the nearest neighbours are listed, so longer bonds may be left out."], "on HSE06": ["Our DFT code then relaxed the perfect cell and twelve of the defect's structures in HSE06, on the same lattice but without dispersion forces. The perfect cell's atoms moved by up to 0.01 Å, which gained 0.01 eV, and the defect's structures were given the same moves beforehand. The valence-band top and the gap of 1.86 eV are HSE06's by our DFT code for the crystal's own cell, whose atoms were relaxed likewise, but on a k-mesh and with its symmetry kept. That widened the gap by 0.01 eV.", "A carrier is widely spread in the hybrid. Such an electron's level is less sure, and for interstitial 3d metals in Si has come out too shallow.", "At each structure's end our DFT code searched for a lower electronic state, with the net spin free. The atoms were held in that search, so it can miss a state that is lower only once they have moved. At a charge of −1 it found a state 0.14 eV lower, with a net moment of 0.0 μB, which isn't counted, since a carrier is in a band or a wide orbital there, which gains too much by exchange with itself in so small a cell.", "Last, this hybrid relaxed the defect straight from each supplied structure. At +5, +4 and +3 that gave the state that counts, whose gain on relaxing is from there.", "With r²SCAN+rVV10, VASP also relaxed the states that are stable or nearly so in a larger supercell, of 108 atoms whose images lie 13.9 Å apart, and corrected them likewise. That changed their energies by +1.93 eV at +5, +1.45 eV at +4, +0.96 eV at +3, +0.42 eV at +2, +0.13 eV at +1 and +0.02 eV at 0. In that cell they and the perfect crystal were last relaxed with four k-points in place of one, which by itself changed their energies by up to 0.03 eV, except that a state with a trapped or a widely spread carrier kept one, and takes that change from a state without it. HSE06 wasn't run in that cell, and its energies at those charges are given the same changes. A still larger cell might move a level by up to as much again, either way. Any other charge takes the change of the nearest one that was repeated.", "As the Fermi level rises through the gap, the defect's charge goes from +5 to +4, then +3, then +2, then +1, then 0. (+5/+4) lies 0.66 eV above the valence-band top and 1.20 eV below the conduction-band bottom. (+4/+3) lies 0.75 eV above the valence-band top and 1.11 eV below the conduction-band bottom. (+3/+2) lies 1.36 eV above the valence-band top and 0.50 eV below the conduction-band bottom. (+2/+1) lies 1.44 eV above the valence-band top and 0.42 eV below the conduction-band bottom. (+1/0) lies 1.78 eV above the valence-band top and 0.09 eV below the conduction-band bottom. No negative state was found to be stable in the gap (though the crossing (0/−1) lies only 0.13 eV inside the conduction band).", "Counting from the valence-band top, the study from r²SCAN+rVV10's energies, in HSE06's gap of 1.85 eV on r²SCAN's structure, has (+5/+4) at 0.67 eV; (+4/+3) at 0.77 eV; (+3/+2) at 1.31 eV; (+2/+1) at 1.35 eV; (+1/0) at 1.84 eV.", "At a charge of +3, it has 6 S at 2.45 to 2.56 Å and 1 Hf at 2.92 Å, and one Hf atom has moved 2.9 Å away from it. At a charge of +4, with one unpaired electron and 38% of the atoms' spin on one Ta, it has 6 S at 2.39 to 2.60 Å, and one Hf atom has moved 2.9 Å away from it. At a charge of +2, with one unpaired electron and 62% of the atoms' spin on one Ta, it has 6 S at 2.52 Å and 2 Hf at 3.02 Å. At a charge of +5, it has 6 S at 2.33 to 2.63 Å, and one Hf atom has moved 3.0 Å away from it. At a charge of +1, with two unpaired electrons and 53% of the atoms' spin on one Ta, it has 6 S at 2.53 Å and 2 Hf at 2.98 Å.", "The defect's own relaxation in HSE06 gained 0.03 eV at +5, 0.03 eV at +4, 0.03 eV at +3, 0.03 eV at +2, 0.03 eV at +1, 0.04 eV at 0 and 0.03 eV at −1. At a charge of 0 a carrier has a wide orbital, which in so small a cell gains up to 0.11 eV too much by exchange with itself, so it may be bound that much less.", "At a charge of +4 the defect can capture an electron from the conduction-band bottom, which frees 1.11 eV. The atoms then move, by 2.6 amu^½ Å in mass-weighted distance, and give 0.38 eV to phonons, so the emission peaks at 0.73 eV. Of that relaxation, 0.18 eV is the correction for the cell's size, mostly for the ions' polarisation beyond it. The motion and its forces are only those within the cell. By the forces that set off that motion, the phonons' mean energy is 25 meV, and so the Huang–Rhys factor is 15. That makes the band 0.23 eV wide at half its height in the cold, and 0.34 eV at 300 K. The two states' parabolas cross 0.35 eV up, which is the classical barrier to capture without light. Any error in HSE06's gap passes into these energies. Stiff modes rule the phonons' mean energy, so the Huang–Rhys factor is a lower bound. This isn't the light of a transition within Ta's own d or f shells, which wasn't calculated. This hybrid's light, as it's calculated here, wasn't checked against measurement.", "Where Ta has a partly filled d or f shell, its levels are less sure, since its starting structures and spins come mostly from semilocal functionals, and a hybrid too can misplace such a shell. At a charge of +5 the correction for the cell's size is 0.1 eV. It takes the charge as a point, and hasn't been tested here at so high a charge, so what rests on that state is less sure than usual.", "The charges +4 and +2 are stable by 0.04 eV at most, which is within this method's error, so they may not all be stable.", "At a charge of +5, +4 and +3 the larger supercell changed the energy by far more than is usual, so the two cells may have relaxed to different structures, and the energies and levels there are less sure. The capture's numbers may then be far off, since its energy includes that change, and its relaxation is the first cell's.", "Only the nearest neighbours are listed, so longer bonds may be left out."], "on DD-RSH-CAM": ["Our DFT code then relaxed the perfect cell and twelve of the defect's structures in DD-RSH-CAM, on the same lattice but without dispersion forces. The perfect cell's atoms moved by up to 0.01 Å, which gained 0.02 eV, and the defect's structures were given the same moves beforehand. The valence-band top and the gap of 2.07 eV are DD-RSH-CAM's by our DFT code for the crystal's own cell, whose atoms were relaxed likewise, but on a k-mesh and with its symmetry kept. That hardly changed the gap. DD-RSH-CAM's share of exact exchange falls from 100% at short range to 13% at long range, which is the inverse of the crystal's electronic permittivity, and is half way between at 0.4 Å. Where a band edge is made of d levels whose shell isn't full, DD-RSH-CAM's gap can be far too wide: by 1 to 3 eV in the monoxides from MnO to NiO (Liu et al., 2020, J. Phys.: Condens. Matter 32, 015502). In our tests it is 0.7 eV too wide in TiO₂, whose shell is empty, and in LiCoO₂, whose cobalt has no moment, it is 6.5 eV where HSE06 gives 4.2.", "At each structure's end our DFT code searched for a lower electronic state, with the net spin free. The atoms were held in that search, so it can miss a state that is lower only once they have moved. At a charge of −1 it found a state 0.14 eV lower, with a net moment of 0.0 μB, which isn't counted, since a carrier is in a band or a wide orbital there, which gains too much by exchange with itself in so small a cell.", "Last, this hybrid relaxed the defect straight from each supplied structure. At +5, +4 and +3 that gave the state that counts, whose gain on relaxing is from there.", "With r²SCAN+rVV10, VASP also relaxed the states that are stable or nearly so in a larger supercell, of 108 atoms whose images lie 13.9 Å apart, and corrected them likewise. That changed their energies by +1.93 eV at +5, +1.45 eV at +4, +0.96 eV at +3, +0.42 eV at +2, +0.13 eV at +1 and +0.02 eV at 0. In that cell they and the perfect crystal were last relaxed with four k-points in place of one, which by itself changed their energies by up to 0.03 eV, except that a state with a trapped or a widely spread carrier kept one, and takes that change from a state without it. DD-RSH-CAM wasn't run in that cell, and its energies at those charges are given the same changes. A still larger cell might move a level by up to as much again, either way. Any other charge takes the change of the nearest one that was repeated.", "Its levels in DD-RSH-CAM aren't settled, since at a charge of 0 a carrier has a wide orbital, which in so small a cell gains up to 0.2 eV too much by exchange with itself.", "Counting from the valence-band top, the study from r²SCAN+rVV10's energies, in HSE06's gap of 1.9 eV, has (+5/+4) at 0.67 eV; (+4/+3) at 0.77 eV; (+3/+2) at 1.31 eV; (+2/+1) at 1.35 eV; (+1/0) at 1.84 eV. That puts (+5/+4) 1.18 eV, (+4/+3) 1.09 eV, (+3/+2) 0.55 eV, (+2/+1) 0.50 eV and (+1/0) 0.02 eV below HSE06's conduction-band bottom.", "These further numbers aren't settled. By DD-RSH-CAM's own states, at +5, +4, +3, +2, +1, 0 and −1, (+5/+4) lies 0.76 eV above the valence-band top, (+4/+3) lies 0.87 eV above the valence-band top, (+3/+2) lies 0.63 eV below the conduction-band bottom, (+2/+1) lies 0.52 eV below the conduction-band bottom and (+1/0) lies 0.20 eV below the conduction-band bottom. The energy of so spread an electron depends on the cell. At its one k-point, the perfect crystal's lowest empty level lies 0.25 eV above the conduction-band bottom, and the electron gains up to 0.23 eV by exchange with itself.", "At a charge of +5, +4 and +3 the larger supercell changed the energy by far more than is usual, so the two cells may have relaxed to different structures, and the energies and levels there are less sure."]}, "run_times": ["HSE06 single point, with a search for lower states, in our DFT code (54 atoms): 207 s on 8 vCPUs (AMD EPYC).", "HSE06 relaxation, with a search for lower states, in our DFT code, 10 runs (54 to 55 atoms): 173 to 1,909 s each on 8 vCPUs (AMD EPYC, Intel Xeon).", "HSE06 band edges of the host in our DFT code (3 atoms): 7 s on 16 vCPUs (AMD EPYC).", "HSE06 relaxation of the host's own cell in our DFT code (3 atoms): 13 s on 8 vCPUs (Intel Xeon).", "HSE06 band edges of the host in our DFT code (3 atoms): 11 s on 8 vCPUs (AMD EPYC).", "DD-RSH-CAM single point, with a search for lower states, in our DFT code (54 atoms): 289 s on 8 vCPUs (AMD EPYC).", "DD-RSH-CAM relaxation, with a search for lower states, in our DFT code, 10 runs (54 to 55 atoms): 166 to 2,579 s each on 8 vCPUs (AMD EPYC, Intel Xeon).", "DD-RSH-CAM band edges of the host in our DFT code (3 atoms): 7 s on 16 vCPUs (AMD EPYC).", "DD-RSH-CAM relaxation of the host's own cell in our DFT code (3 atoms): 11 s on 8 vCPUs (AMD EPYC).", "DD-RSH-CAM band edges of the host in our DFT code (3 atoms): 16 s on 8 vCPUs (Intel Xeon).", "HSE06 relaxation, with a search for lower states, in our DFT code, 3 runs (55 atoms): 17 to 23 s each on one H100.", "HSE06 single point, with a search for lower states, in our DFT code (55 atoms): 16 s on one H100.", "DD-RSH-CAM relaxation, with a search for lower states, in our DFT code, 3 runs (55 atoms): 24 to 39 s each on one H100.", "HSE06 single point of a reference in our DFT code (1 atoms): 13 s on 8 vCPUs (AMD EPYC).", "r²SCAN+rVV10 single point, with a search for lower states, in our DFT code, 7 runs (54 to 55 atoms): 83 to 132 s each on 8 vCPUs (AMD EPYC, AMD EPYC 9755, Intel Xeon).", "r²SCAN+rVV10 single point of a reference in our DFT code (1 atoms): 6 s on 8 vCPUs (Intel Xeon).", "G₀W₀ of the host in our DFT code (3 atoms): 8 s on 16 vCPUs (AMD EPYC).", "G₀W₀ of a doped supercell in our DFT code, 2 runs (55 atoms): 60 to 104 s each on 16 vCPUs (AMD EPYC, AMD EPYC 9755)."]}